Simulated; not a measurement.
{"formula": "C12H13CuNO3", "space_group": "P-1", "property": "Bader charges", "method": {"name": "r²SCAN+rVV10, with Bader's analysis of the density", "program": "our DFT code", "known_error": "In our tests on over 100 crystals, our DFT code's and VASP's mean charges of an element differed by 0.01 e in the median, and by about 0.3 e at most, in perchlorates, where our DFT code's match a calculation with all the electrons."}, "notes": ["Sites are numbered by element in the order of the structure's list, and are given only where an element's atoms differ by 0.05 e or more.", "A Bader charge is not an oxidation state: in a salt it's usually smaller, and in an alloy it also counts how the atoms share the space.", "Our own script averages the atoms' charges, and gives any maximum of the density on a bond between two like atoms of a non-metal or metalloid to those atoms.", "The remaining notes are on the crystal's structure and ground state.", "r²SCAN binds monovalent Cu in oxides too weakly against divalent Cu and the metal, by about 0.1 eV for each Cu atom in our test against measurement. So it makes Cu₂O unstable against CuO and Cu, though the real one is stable.", "Without a U, the gap in r²SCAN+rVV10 of a compound with moments on an open d shell can be several times too narrow.", "r²SCAN+rVV10 can choose the wrong magnetic order, or give one to a crystal that really has none."], "structure": {"cell": {"a": 8.342, "b": 8.756, "c": 9.013, "alpha": 68.02, "beta": 84.15, "gamma": 67.17}, "sites": [["N", "2i", 0.1345, 0.2241, 0.2737], ["H", "2i", -0.0239, 0.4773, 0.1374], ["H", "2i", 0.0371, 0.3052, 0.7786], ["H", "2i", 0.1736, 0.4876, 0.4283], ["H", "2i", 0.213, 0.1335, 0.006], ["H", "2i", 0.2192, 0.9128, 0.1017], ["H", "2i", 0.2193, 0.5846, 0.0402], ["H", "2i", 0.3117, 0.9762, 0.405], ["H", "2i", 0.3856, 0.9509, 0.9748], ["H", "2i", 0.3882, 0.2814, 0.8035], ["H", "2i", 0.3855, 0.2628, 0.6133], ["H", "2i", 0.4298, 0.9383, 0.6722], ["H", "2i", 0.4746, 0.6308, 0.8578], ["H", "2i", 0.4697, 0.6532, 0.3417], ["Cu", "2i", 0.0945, 0.8576, 0.6562], ["C", "2i", 0.0436, 0.1937, 0.7501], ["C", "2i", 0.0558, 0.7646, 0.3876], ["C", "2i", 0.1107, 0.3897, 0.1748], ["C", "2i", 0.1468, 0.0244, 0.8524], ["C", "2i", 0.1648, 0.587, 0.4758], ["C", "2i", 0.246, 1.0067, 0.992], ["C", "2i", 0.2461, 0.4487, 0.1217], ["C", "2i", 0.2678, 0.5307, 0.6128], ["C", "2i", 0.2974, 0.1103, 0.3262], ["C", "2i", 0.3997, 0.343, 0.675], ["C", "2i", 0.4149, 0.3301, 0.1772], ["C", "2i", 0.4405, 0.158, 0.2821], ["O", "2i", 0.0518, 0.8924, 0.432], ["O", "2i", 0.1698, 0.8755, 0.8404], ["O", "2i", 0.2653, 0.624, 0.6951]], "relaxed_in": "r²SCAN+rVV10", "starting_structure": "a measured one from the Crystallography Open Database"}, "values": {"mean_charges_e": {"N": -1.33, "H": 0.06, "Cu": 1.21, "C": 0.25, "O": -1.2}, "charges_of_unlike_sites_e": {"H1": 0.07, "H2": 0.04, "H3": 0.05, "H4": 0.02, "H5": 0.06, "H6": 0.11, "H7": 0.07, "H8": 0.03, "H9": 0.03, "H10": 0.02, "H11": 0.07, "H12": 0.12, "H13": 0.05, "C1": -0.04, "C2": 0.65, "C3": 0.52, "C4": 0.76, "C5": -0.04, "C6": -0.03, "C7": -0.04, "C8": 0.76, "C9": 0.53, "C10": -0.03, "C11": -0.03, "C12": -0.04}, "mean_basin_volumes_Å3": {"N": 13.6, "H": 6.6, "Cu": 10.6, "C": 10.3, "O": 14.4}}, "ground_state": {"method": "r²SCAN+rVV10", "program": "our DFT code", "energy_above_hull_meV_per_atom": 204, "magnetic_order": "antiferromagnetic"}, "notes_on_the_results": {"notes": ["The remaining notes are on the crystal's structure and ground state.", "Its volume ends 5% smaller than in the measured structure from which it began. The calculation leaves out thermal and zero-point expansion."]}, "run_times": {"this_property": ["Our DFT code, r²SCAN+rVV10 single point with Bader charges (60 atoms, 80 k-points, spin-polarised): 4.0 min on 16 vCPUs (Intel Xeon)."]}}